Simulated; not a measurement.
{"material": "amorphous SiO₂/largely crystalline HfO₂ with an oxide layer of 50% Cs and 50% Te", "family": "dipole layers between amorphous silica and largely crystalline hafnia", "design": {"dopant": "Te", "codopant": "Cs", "share": 50}, "added_cations_1e14_per_cm2": {"Cs": 3.63, "Te": 3.63}, "method": "Learned potentials made this structure. NEP89 quenched the two films, and PET-MAD relaxed them, and then, with every mass set to 25 u, melted the middle of the stack at 5000 K, held it at 3200 K for 4.5 ps, cooled it to 1400 K in 9 ps and then to 100 K, and relaxed it. r²SCAN at 500 eV (PAW, Γ point, dipole correction) then relaxed it for up to 12 steps, towards 0.12 eV/Å. Atoms tagged 0 stayed where the potentials put them, and those tagged 2 moved as one body. The undoped stacks' and crystalline oxides' values were calculated beforehand in the DFT code, with the same PAW files. A threshold shift is the vacuum step of a blank, which is the same stack with a layer of HfO₂, less this stack's.", "check_against_measurements": "This method missed its check: for six elements, differences between mean shifts were 0.32 V off, where 0.25 was allowed and predicting no change gives 0.44. That supports a large change's direction, and not its size. The other quantities are unchecked. No measured shift was compared for Cs. No measured shift was compared for Te.", "limits": "There is no silicon channel, gate metal or fixed charge, and the layer was put at the interface by hand. The potentials have no explicit long-range electrostatics. PET-MAD's energies favour large dipoles more than r²SCAN's do, so it probably exaggerates differences between layers. The slab's free faces can set its gap. The melt's height is fixed by an assumed volume for each oxide, which the added thickness mostly repeats.", "note": "This is one small glass. Its step scatters from glass to glass by 0.6 to 1.2 V, depending on the layer, so only the mean of many is a prediction. A state's shares are as the DFT code divides it among the atoms, and another division would give other shares.", "zero_of_the_shifts": "The blank only adds HfO₂ to HfO₂, which should shift nothing, yet its vacuum step lies 0.26 ± 0.05 V from that of the stack with no layer, for an unknown cause. So the zero of these shifts is unsure by about that much, and those from the blank were mostly more negative than the measured ones.", "threshold_shift_of_all_cells_V": {"mean": -1.445, "standard_error": 0.093, "cells": 127, "mean_from_the_stack_with_no_layer": -1.183}, "r2SCAN": {"vacuum_step_hafnia_less_silica_eV": -0.515, "slab_gap_eV": 3.627, "highest_filled_state_shares": {"Si": 0.0, "O": 0.89, "Hf": 0.04, "Cs": 0.0, "Te": 0.07}, "lowest_empty_state_shares": {"Si": 0.02, "O": 0.44, "Hf": 0.04, "Cs": 0.06, "Te": 0.45}, "threshold_shift_V": -0.752, "largest_force_left_eV_per_angstrom": 0.469, "dopants": {"Cs": {"effective_coordination_number": 5.51, "oxygen_bond_angstrom": 3.119, "share_of_its_oxygens_on_Si": 0.42, "share_of_its_oxygens_on_Hf": 0.53}, "Te": {"effective_coordination_number": 3.08, "oxygen_bond_angstrom": 1.922, "share_of_its_oxygens_on_Si": 0.23, "share_of_its_oxygens_on_Hf": 0.69}}, "Si_O_Si_bridges": 45, "oxygens_on_one_Si": 6, "O_O_bonds": 0}, "structure_from_the_learned_potentials": {"cell_angstrom": [10.5, 10.5, 30.0], "elements": "Si O Si O O O O O O Si O O Si O O O Si O O O Si O O O Si O O O O O Si O Si Si Si Si Si Si O O O O O Si Si O O O Si O O Si O Si Si O O Si O Si O O O O Si O O O O O Si O O O O Hf O O O O Hf O O Hf O Hf Hf O O O O O Hf O Hf O Hf O Hf Hf Hf O Hf O Hf O Hf O Hf O O Hf O O Hf O Hf O O O O O O Hf Hf Hf Hf O O O O Hf O O O O O O O O O Hf O O O Cs O Cs Te Te Te O Cs O O O Cs O O O O Te", "tags": "110101100111101110000000111110101111000111001001001010011001101110010001122221121222121211112112111212122211222112112211121112211222222211112212111111111111111111", "positions_angstrom": [[9.545, 1.444, 12.939], [10.381, 2.428, 11.895], [9.562, 9.841, 6.39], [9.286, 5.001, 9.394], [8.583, 8.67, 5.782], [9.215, 1.991, 14.373], [0.948, 0.503, 10.609], [3.155, 3.699, 7.946], [9.185, 4.072, 5.686], [4.919, 6.334, 10.958], [6.594, 9.664, 9.854], [2.577, 9.636, 12.343], [6.338, 8.145, 9.298], [2.905, 9.26, 7.678], [4.157, 0.03, 9.537], [9.476, 2.223, 9.45], [3.507, 9.085, 9.105], [1.441, 1.63, 7.381], [7.373, 2.01, 5.865], [2.531, 6.176, 7.395], [7.741, 3.559, 6.316], [5.068, 5.57, 7.675], [2.299, 7.861, 5.455], [6.284, 1.317, 8.136], [1.505, 0.304, 12.157], [1.429, 2.901, 9.713], [1.807, 7.187, 12.23], [5.79, 4.796, 14.795], [5.881, 1.478, 10.791], [8.574, 0.166, 7.407], [5.729, 0.518, 9.501], [7.752, 3.458, 7.972], [3.054, 8.089, 12.778], [8.536, 3.577, 9.355], [5.292, 4.23, 13.382], [6.992, 2.331, 11.612], [7.122, 0.737, 6.88], [2.515, 6.272, 5.778], [0.587, 4.054, 7.401], [4.774, 8.111, 8.863], [7.543, 3.477, 10.634], [3.932, 5.622, 9.841], [2.121, 0.061, 5.477], [1.067, 1.28, 5.812], [10.201, 5.675, 10.566], [4.037, 5.784, 5.301], [10.129, 0.573, 5.478], [2.305, 8.392, 9.943], [3.575, 5.255, 8.23], [0.416, 9.106, 6.902], [8.112, 1.248, 12.146], [7.108, 8.424, 6.481], [10.212, 7.39, 10.609], [5.492, 5.781, 6.115], [1.964, 9.177, 6.352], [6.367, 6.912, 10.364], [10.09, 6.232, 16.467], [1.657, 3.068, 8.117], [7.347, 8.009, 8.041], [0.277, 1.969, 10.361], [1.31, 5.762, 10.033], [6.373, 9.893, 6.322], [4.283, 7.644, 11.721], [10.008, 5.022, 11.965], [1.366, 7.288, 10.652], [0.985, 2.749, 5.103], [1.237, 5.369, 5.23], [0.094, 0.161, 13.024], [6.233, 7.219, 5.849], [6.572, 4.59, 5.789], [0.334, 4.105, 5.8], [6.468, 4.077, 18.028], [7.558, 1.848, 17.324], [2.374, 8.226, 23.076], [0.61, 3.292, 24.892], [4.122, 7.112, 23.363], [5.868, 5.705, 22.878], [0.657, 1.658, 21.189], [0.514, 4.348, 20.725], [7.627, 0.485, 24.828], [5.684, 0.36, 20.773], [4.118, 3.296, 24.89], [0.617, 0.483, 24.834], [4.116, 1.861, 23.365], [7.515, 4.305, 20.654], [0.622, 7.109, 23.37], [9.31, 5.417, 20.776], [7.614, 3.295, 24.888], [4.029, 1.786, 21.225], [6.115, 6.718, 19.058], [0.952, 9.658, 20.573], [8.48, 3.974, 16.053], [9.365, 4.445, 24.465], [4.362, 4.404, 20.372], [7.593, 8.022, 19.255], [2.361, 0.449, 22.88], [9.556, 0.349, 20.781], [2.374, 1.516, 19.126], [5.812, 5.765, 20.724], [2.364, 4.444, 24.465], [2.503, 0.357, 20.813], [5.866, 2.976, 23.07], [0.699, 2.879, 19.249], [4.115, 5.736, 24.831], [0.612, 1.858, 23.363], [4.129, 8.544, 24.892], [9.375, 2.048, 16.366], [0.53, 6.831, 21.281], [5.867, 4.446, 24.459], [7.622, 8.545, 24.889], [5.873, 8.229, 23.068], [3.969, 2.835, 19.188], [8.184, 8.368, 17.299], [9.365, 5.705, 22.884], [0.516, 7.983, 19.562], [4.4, 2.705, 17.162], [9.375, 9.697, 24.461], [9.376, 8.226, 23.076], [2.138, 6.874, 19.238], [0.61, 8.663, 17.614], [5.788, 1.848, 19.395], [0.627, 8.542, 24.897], [9.188, 9.092, 20.014], [2.441, 5.556, 20.619], [7.629, 2.696, 19.366], [7.618, 1.861, 23.359], [5.875, 9.694, 24.46], [7.644, 6.92, 21.215], [2.333, 4.104, 19.018], [5.87, 0.452, 22.878], [7.613, 5.737, 24.837], [7.622, 7.112, 23.364], [4.119, 0.485, 24.833], [2.364, 2.973, 23.08], [9.371, 0.452, 22.873], [2.359, 5.7, 22.882], [4.058, 9.738, 20.598], [1.264, 3.452, 14.553], [4.095, 6.743, 21.295], [6.643, 9.644, 19.648], [0.616, 5.734, 24.842], [2.374, 9.694, 24.465], [7.693, 1.416, 21.159], [9.364, 2.979, 23.071], [9.415, 1.625, 19.239], [8.294, 6.276, 13.62], [6.278, 2.977, 12.908], [5.482, 10.345, 13.607], [6.164, 3.108, 16.43], [1.961, 3.553, 12.9], [8.639, 5.426, 17.321], [5.312, 5.274, 12.123], [2.352, 0.67, 16.005], [9.272, 4.144, 18.733], [9.706, 0.069, 16.341], [3.806, 3.614, 13.57], [2.768, 5.885, 16.334], [2.352, 1.609, 12.665], [0.496, 2.621, 17.262], [3.482, 8.114, 14.274], [9.391, 6.68, 19.191], [9.765, 8.658, 16.311]]}, "structure_after_r2SCAN": {"cell_angstrom": [10.5, 10.5, 30.0], "elements": "Si O Si O O O O O O Si O O Si O O O Si O O O Si O O O Si O O O O O Si O Si Si Si Si Si Si O O O O O Si Si O O O Si O O Si O Si Si O O Si O Si O O O O Si O O O O O Si O O O O Hf O O O O Hf O O Hf O Hf Hf O O O O O Hf O Hf O Hf O Hf Hf Hf O Hf O Hf O Hf O Hf O O Hf O O Hf O Hf O O O O O O Hf Hf Hf Hf O O O O Hf O O O O O O O O O Hf O O O Cs O Cs Te Te Te O Cs O O O Cs O O O O Te", "tags": "110101100111101110000000111110101111000111001001001010011001101110010001122221121222121211112112111212122211222112112211121112211222222211112212111111111111111111", "positions_angstrom": [[9.394, 1.546, 12.857], [10.224, 2.435, 11.736], [9.562, 9.841, 6.39], [9.361, 4.854, 9.584], [8.583, 8.67, 5.782], [9.031, 2.298, 14.174], [0.896, 0.462, 10.585], [3.155, 3.699, 7.946], [9.185, 4.072, 5.686], [4.935, 6.407, 10.91], [6.586, 9.691, 9.825], [2.424, 9.653, 12.383], [6.338, 8.173, 9.287], [2.905, 9.26, 7.678], [4.127, 0.013, 9.511], [9.432, 2.115, 9.327], [3.502, 9.062, 9.104], [1.441, 1.63, 7.381], [7.373, 2.01, 5.865], [2.531, 6.176, 7.395], [7.741, 3.559, 6.316], [5.068, 5.57, 7.675], [2.299, 7.861, 5.455], [6.284, 1.317, 8.136], [1.401, 0.35, 12.164], [1.371, 2.877, 9.695], [2.031, 7.152, 12.267], [5.875, 4.9, 14.685], [5.747, 1.509, 10.745], [8.574, 0.166, 7.407], [5.685, 0.519, 9.488], [7.752, 3.458, 7.972], [3.216, 8.225, 12.721], [8.516, 3.484, 9.379], [5.198, 4.3, 13.327], [6.845, 2.283, 11.623], [7.122, 0.737, 6.88], [2.515, 6.272, 5.778], [0.587, 4.054, 7.401], [4.783, 8.108, 8.823], [7.519, 3.391, 10.652], [3.956, 5.646, 9.824], [2.121, 0.061, 5.477], [1.067, 1.28, 5.812], [10.366, 5.554, 10.65], [4.037, 5.784, 5.301], [10.129, 0.573, 5.478], [2.292, 8.362, 9.929], [3.575, 5.255, 8.23], [0.416, 9.106, 6.902], [7.951, 1.188, 12.14], [7.108, 8.424, 6.481], [10.303, 7.254, 10.767], [5.492, 5.781, 6.115], [1.964, 9.177, 6.352], [6.409, 6.922, 10.327], [10.529, 7.109, 16.101], [1.657, 3.068, 8.117], [7.347, 8.009, 8.041], [0.214, 1.896, 10.276], [1.419, 5.713, 10.053], [6.373, 9.893, 6.322], [4.358, 7.799, 11.566], [10.349, 4.95, 12.105], [1.466, 7.231, 10.729], [0.985, 2.749, 5.103], [1.237, 5.369, 5.23], [-0.045, 0.27, 12.993], [6.233, 7.219, 5.849], [6.572, 4.59, 5.789], [0.334, 4.105, 5.8], [6.977, 4.802, 17.531], [8.351, 2.698, 17.085], [2.927, 9.067, 22.802], [1.164, 4.133, 24.618], [4.676, 7.953, 23.089], [6.421, 6.547, 22.603], [1.236, 2.479, 20.958], [0.99, 5.194, 20.432], [8.18, 1.326, 24.554], [6.268, 1.208, 20.478], [4.672, 4.137, 24.616], [1.17, 1.324, 24.56], [4.669, 2.702, 23.091], [8.045, 5.172, 20.31], [1.176, 7.95, 23.096], [9.82, 6.278, 20.473], [8.167, 4.136, 24.613], [4.606, 2.629, 20.943], [6.698, 7.559, 18.739], [1.504, 10.51, 20.216], [9.172, 4.809, 15.63], [9.918, 5.286, 24.191], [4.958, 5.265, 20.12], [8.158, 8.886, 18.948], [2.914, 1.29, 22.606], [10.123, 1.185, 20.534], [2.919, 2.352, 18.899], [6.371, 6.647, 20.439], [2.918, 5.285, 24.191], [3.054, 1.169, 20.557], [6.419, 3.818, 22.796], [1.254, 3.697, 19.002], [4.668, 6.577, 24.557], [1.166, 2.7, 23.089], [4.682, 9.385, 24.617], [10.028, 2.893, 15.912], [1.093, 7.684, 20.993], [6.421, 5.287, 24.185], [8.175, 9.386, 24.615], [6.426, 9.07, 22.794], [4.515, 3.668, 19.023], [8.692, 9.289, 16.946], [9.919, 6.546, 22.61], [1.05, 8.806, 19.265], [4.79, 3.471, 16.963], [9.929, 10.538, 24.186], [9.929, 9.068, 22.802], [2.675, 7.698, 18.933], [1.147, 9.41, 17.304], [6.354, 2.675, 19.061], [1.18, 9.383, 24.623], [9.722, 9.942, 19.742], [2.988, 6.434, 20.352], [8.214, 3.522, 19.024], [8.171, 2.702, 23.085], [6.428, 10.535, 24.186], [8.186, 7.79, 20.928], [2.898, 4.936, 18.843], [6.423, 1.293, 22.603], [8.167, 6.578, 24.563], [8.175, 7.953, 23.09], [4.672, 1.326, 24.559], [2.917, 3.814, 22.806], [9.924, 1.293, 22.599], [2.912, 6.542, 22.607], [4.631, 10.593, 20.32], [1.073, 3.424, 14.394], [4.642, 7.607, 21.008], [7.16, 10.498, 19.277], [1.17, 6.575, 24.568], [2.927, 10.536, 24.191], [8.227, 2.235, 20.879], [9.918, 3.82, 22.797], [10.002, 2.506, 19.073], [8.332, 6.488, 13.268], [6.094, 3.002, 12.858], [6.208, 9.741, 15.122], [6.536, 3.575, 16.19], [1.851, 3.639, 12.771], [9.136, 6.194, 16.934], [5.272, 5.382, 12.118], [2.934, 1.349, 16.004], [9.778, 5.025, 18.388], [10.447, 0.901, 16.101], [3.674, 3.837, 13.635], [2.886, 6.188, 16.103], [2.227, 1.693, 12.608], [1.06, 3.473, 17.044], [3.834, 8.266, 14.152], [9.915, 7.539, 18.876], [10.329, 9.508, 15.996]]}, "run_times": ["melt and quench of 2 cells with the learned potential PET-MAD, 64 runs (162 atoms): 2,031 to 5,428 s each on 4 vCPUs (AMD EPYC, Intel Xeon).", "r²SCAN relaxation, 127 runs (162 atoms): 138 to 1,164 s each on 16 vCPUs (AMD EPYC, Intel Xeon).", "HSE06 single point, 4 runs (162 atoms): 661 to 1,314 s each on 16 vCPUs (AMD EPYC, Intel Xeon)."]}